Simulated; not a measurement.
{"property": "core-level binding energies and their shifts (XPS)", "surface": "bare Ge(100), with buckled dimers (p(2×2))", "species": "O2 (oxygen), after a reaction on the surface. It is split into 2 × O (bonded to the surface's Ge). Within the adsorbate 1 O–O bond opened. Within the slab 1 Ge–Ge bond opened.", "structure_from": "r²SCAN+rVV10 in our DFT code relaxed it, after a search with a learned potential. That search was for the whole adsorbate and met this product on the way, so other products may lie lower, and the barrier to it wasn't calculated. In that functional it lies at -5.18 eV from the clean slab and the free adsorbate.", "series": ["Core levels of the products of the adsorption of light diatomic gases on bare Ge(100), with buckled dimers (p(2×2)), changing the molecule", "Core levels of the products of the adsorption of oxidants on bare Ge(100), with buckled dimers (p(2×2)), changing the oxidant", "Core levels of the products of the adsorption of O2 on the bare (100) faces of group IV, changing the crystal", "Core levels of the products of the adsorption of O2 on Ge(100), changing how the surface is ended"], "slab": "The slab was cut from the bulk crystal, with 7 atomic layers and an H-capped back. The lowest 2 layers and their H are held. Here its cell has 56 Ge, 16 H and 2 O in all, on 1.28 nm², which makes 0.78 of the added species per nm². The p(2×2) buckling stands in for the real face's closely related c(4×2).", "definition": "A binding energy is the energy that takes one electron out of that atom's core shell, with the other electrons relaxed and the nuclei held, as in the main line of an X-ray photoelectron spectrum (XPS). It counts from the clean face's vacuum level, with the substrate's own lines held where they are on the clean face, as spectra are aligned in practice. A measured spectrum counts from the sample's Fermi level, and so lies several eV lower, so it's the distances between the lines here, the substrate's included, that compare with one. A shift is this line less the other, so that a positive one is a higher binding energy. Its initial-state part is the change in the depth of the shell's Kohn–Sham level without a hole, and its final-state part is the rest, which is negative where the hole is better screened. Satellites, multiplets and vibrations are left out.", "method": "Plane-wave PAW DFT in VASP 6.6.1, in r²SCAN, HSE06 and PBEsol, all on that one structure, with a cutoff of 450 eV, real-space projectors, Gaussian smearing of 0.05 eV, a shifted 2×2 mesh, and the Coulomb kernel cut off across the vacuum. The PAW files are Ge_d, H and O. Each energy is the difference of two self-consistent total energies, with and without the hole (ΔSCF). The hole is spherical and has no spin, and the rest of the core is frozen. The runs have no spin. The electron leaves the slab. Our own classical correction turns the thin slab, with a hole in every cell, into a thick solid with one hole. It treats the hole as a charge in a layered dielectric (after Komsa and Pasquarello, Phys. Rev. Lett. 110, 095505, 2013), whose permittivity is the slab's own answer to a field in r²SCAN. With a hole the bands' fillings are held, with few or no empty bands, so VASP's warnings of too few bands and of their order are expected. The energy is minimised until a step gains under 3 meV, or for at most 16 steps (twice, if those still gain over 30), in PBEsol from the ground state's orbitals, and then in each other functional from the last one's. That aims at the state which grows out of the ground state, though where the hole pulls an empty level down, electrons can drift into it. Ge's 3d shell is in the valence, so a hole in its 3p shell stands in for one in 3d. HSE06 took one point of that mesh, plus r²SCAN's change from there to the whole mesh. Charges are Bader's, from critic2, and count the hole's own. They're only a rough guide to a shift, since a hole makes its atom's basin swell, and the border between two atoms of one element moves easily. So a species' gain of Bader electrons overstates what the hole draws from the slab, most of all where its atom is bonded to the surface. A bond here is a distance within about 0.4 Å of the sum of two covalent radii.", "scale": "The calculation gives only differences, so each functional is made to match one measured line of each element, which no shift depends on: O 1s at 539.9 eV in H2O gas (as given by Ozaki et al., 2016); Ge 3d5/2 at 36.85 eV in GeH4 gas (our estimate from the unresolved doublet's 36.9 eV in Perry and Jolly, 1973, on a later calibration).", "known_errors": "Our lab check was on bare and ended faces of Si, Ge, diamond and SiC, small organic molecules on Si and Ge, and bare III–V faces. r²SCAN missed 31 measured shifts between two lines of one element in one sample by 0.12 eV on average, or 25% of their mean size (HSE06 by 0.12 eV and PBEsol by 0.14 eV), and by 0.6 at most, and had the right sign in 24 of the 25 of 0.2 eV or more. It missed 6 distances between lines of unlike elements by 0.17 eV on average, or 0.06% (HSE06 by 0.16 eV and PBEsol by 0.24 eV), and by 0.3 at most. In a change of those from one species or surface to another it missed by 0.23 eV, or 25% of the changes' mean size. That met our own marks. On the molecules by which we chose the PAW files, r²SCAN's shifts differed on average from those of all-electron PySCF, whose whole core relaxes, by 0.03 eV for O (2%; 8 molecules; 0.05 eV in the final-state part alone) and 0.04 eV for Ge (1%; 5 molecules; 0.10 eV in the final-state part alone). In tests on a few insulators and semiconductors, a line moved by 0.03 eV on average and 0.16 at most with the holes twice as far apart, at the same coverage (21 holes, in PBEsol); by 0.03 eV on average and 0.10 at most with a thicker slab (9 holes, in PBEsol); by 0.01 eV on average and 0.08 at most with a finer k-mesh (15 holes, in PBEsol); by 0.03 eV on average and 0.13 at most with a cutoff of 600 eV and exact projectors (9 holes, in r²SCAN). No shift of a surface species from a free molecule was checked against measurements, and such a one also has the error of the face's vacuum level. The lines are for this coverage, and include the field of the species in the other cells. In three PBEsol tests outside metals, a quarter of the coverage moved a line by 0.14 to 0.37 eV, or 14 to 27% of the species' change to the vacuum level. A line also depends on its structure: bonds 0.02 Å shorter moved one molecule's Hf 4f by 0.22 eV.", "substrate": {"about": "Its own lines are of a hole on one atom near the clean slab's middle, which is only 4 Å under its outermost atoms, moved by their initial-state shifts to the mean of that element's atoms there.", "binding_energy_eV": {"Ge 3d5/2": {"r²SCAN": 33.8, "HSE06": 33.82, "PBEsol": 33.82}}, "standard_deviation_of_those_atoms'_levels_in_r²SCAN_eV": {"Ge": 0.07}, "electronic_permittivity_in_the_slab's_middle_in_r²SCAN": 15.7, "change_of_the_vacuum_level_from_the_clean_face's_in_r²SCAN_eV": 0.22}, "lines": [{"line": "O 1s", "atom": "O1", "which_is": "O, bonded to 3 Ge of the surface", "atoms_like_it_with_itself": 1, "bond_lengths_ang": {"surface Ge": [1.86, 1.89, 1.97]}, "height_over_the_clean_face's_outermost_heavy_atom_ang": -2.2, "binding_energy_eV": {"r²SCAN": 535.51, "HSE06": 535.41, "PBEsol": 535.59}, "shifts": [{"from": "free H2O's O bonded to 2 H", "eV": {"r²SCAN": -4.39, "HSE06": -4.49, "PBEsol": -4.31}, "initial-state_part_in_r²SCAN_eV": 0.84, "final-state_part_in_r²SCAN_eV": -5.23}], "in_r²SCAN": {"bader_charge_without_and_with_the_hole_e": [-1.29, -0.83], "species'_gain_of_bader_electrons_with_the_hole": 0.51, "correction_for_the_hole's_images_already_included_eV": 2.06}}, {"line": "O 1s", "atom": "O2", "which_is": "O, bonded to 2 Ge of the surface", "atoms_like_it_with_itself": 1, "bond_lengths_ang": {"surface Ge": [1.81, 1.81]}, "height_over_the_clean_face's_outermost_heavy_atom_ang": 0.0, "binding_energy_eV": {"r²SCAN": 534.55, "HSE06": 534.47, "PBEsol": 534.66}, "shifts": [{"from": "free H2O's O bonded to 2 H", "eV": {"r²SCAN": -5.35, "HSE06": -5.43, "PBEsol": -5.24}, "initial-state_part_in_r²SCAN_eV": -0.34, "final-state_part_in_r²SCAN_eV": -5.01}], "in_r²SCAN": {"bader_charge_without_and_with_the_hole_e": [-1.22, -0.76], "species'_gain_of_bader_electrons_with_the_hole": 0.54, "correction_for_the_hole's_images_already_included_eV": 2.14}}, {"line": "Ge 3d5/2", "atom": "Ge3", "which_is": "surface Ge bonded to 2 Ge, and to 2 O of the species", "atoms_like_it_with_itself": 2, "bond_lengths_ang": {"Ge": [2.46, 2.57], "species O": [1.81, 1.97]}, "height_over_the_clean_face's_outermost_heavy_atom_ang": -0.7, "binding_energy_eV": {"r²SCAN": 34.59, "HSE06": 34.65, "PBEsol": 34.55}, "shifts": [{"from": "the substrate's own line", "eV": {"r²SCAN": 0.79, "HSE06": 0.83, "PBEsol": 0.73}, "initial-state_part_in_r²SCAN_eV": 0.36, "final-state_part_in_r²SCAN_eV": 0.43}], "in_r²SCAN": {"bader_charge_without_and_with_the_hole_e": [0.96, 0.94], "range_of_the_like_atoms'_initial-state_shifts_from_this_one_eV": [0.0, 0.1], "correction_for_the_hole's_images_already_included_eV": 2.11}}, {"line": "Ge 3d5/2", "atom": "Ge4", "which_is": "surface Ge bonded to 3 Ge, and to O of the species", "atoms_like_it_with_itself": 1, "bond_lengths_ang": {"Ge": [2.42, 2.46, 2.47], "species O": [1.86]}, "height_over_the_clean_face's_outermost_heavy_atom_ang": -3.3, "binding_energy_eV": {"r²SCAN": 34.29, "HSE06": 34.33, "PBEsol": 34.27}, "shifts": [{"from": "the substrate's own line", "eV": {"r²SCAN": 0.49, "HSE06": 0.51, "PBEsol": 0.44}, "initial-state_part_in_r²SCAN_eV": 0.34, "final-state_part_in_r²SCAN_eV": 0.15}], "in_r²SCAN": {"bader_charge_without_and_with_the_hole_e": [0.48, 0.28], "correction_for_the_hole's_images_already_included_eV": 2.05}}], "agreement_of_the_functionals": {"shifts_whose_sign_they_agree_on": 4, "shifts_whose_sign_they_disagree_on": 0, "their_mean_span": "0.13 eV, or 5% of the shifts' mean size"}, "clean_face's_top_atoms'_binding_energies_in_r²SCAN_eV": ["Ge bonded to 3 Ge, 0.0 Å deep: 33.29", "Ge bonded to 4 Ge, 1.6 Å deep: 33.65", "Ge bonded to 3 Ge, 0.8 Å deep: 33.86"], "structure": {"about": "In Å, with z along the outward normal. The atoms with lines are numbered, and the rest of the species and the slab's nearest atoms follow.", "cell_ang": [[11.313, 0.0, 0.0], [0.0, 11.313, 0.0], [0.0, 0.0, 20.0]], "atoms": ["O1 0.00 0.00 0.00", "O2 1.04 -0.63 2.18", "Ge3 0.85 1.02 1.46", "Ge4 -1.38 0.60 -1.08", "Ge 0.12 -1.62 0.98", "Ge 0.13 1.86 -2.49", "Ge 2.95 1.87 0.51", "Ge -2.60 1.84 0.67", "Ge -2.62 -1.12 -2.35", "Ge -0.86 2.74 2.28", "Ge 1.59 -2.68 -0.74", "Ge -3.38 -0.40 1.26", "Ge 1.58 3.17 -1.04", "Ge -1.96 -2.22 2.19", "Ge 0.11 4.37 0.58"]}, "run_times": ["the ground state of a slab in VASP, in PBEsol and then r²SCAN, with its answer to a field (74 atoms): 1,346 s on 16 vCPUs (AMD EPYC).", "the ground state of a slab in VASP, in PBEsol and then r²SCAN and then HSE06 (74 atoms): 1,671 s on 16 vCPUs (AMD EPYC).", "a core hole of a slab in VASP, in PBEsol and then r²SCAN, 4 runs (74 atoms): 474 to 764 s each on 16 vCPUs (AMD EPYC, Intel Xeon).", "a core hole of a slab in VASP, in PBEsol and then r²SCAN and then HSE06, 4 runs (74 atoms): 1,191 to 1,447 s each on 16 vCPUs (AMD EPYC)."]}